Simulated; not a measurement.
{"formula": "Na3WO4Cl", "space_group": "P4/nmm", "property": "the band gap in LAK, TASK, mTASK or HLE17, semilocal stand-ins for a hybrid", "method": {"name": "a meta-GGA made for gaps, starting from the crystal as relaxed in r²SCAN", "program": "VASP 6.6.1", "settings": {"functional": "LAK"}, "run_in": "LAK", "in_general": "Each meta-GGA is self-consistent on the ground state's structure and magnetic order, without spin–orbit coupling. Against measured gaps, our mean signed errors for s–p semiconductors and for insulators over 4.5 eV were: TASK +0.1 and −0.5 eV, mTASK +0.4 and +0.5, LAK −0.2 and −2.4, HLE17 −0.3 and −1.7, and r²SCAN −0.6 and −2.5. All were low for oxides with empty d shells, and TASK averaged −0.7 in oxides and fluorides. VASP gives the levels, and our own scripts find the band edges. Any check in GPAW calls Libxc through a wrapper of our own for LAK and HLE17, and makes some of its PAW files afresh."}, "values": {"band_gap_in_LAK_in_eV": 5.23, "excess_of_the_least_direct_gap_over_the_band_gap_in_LAK_in_eV": 0.03}, "structure": {"origin_choice": 2, "cell": {"a": 7.466, "c": 5.31}, "sites": [["Na", "2c", 0.25, 0.25, 0.3536], ["Na", "4d", 0, 0, 0], ["W", "2b", 0.75, 0.25, 0.5], ["O", "8i", 0.25, 0.5593, 0.298], ["Cl", "2c", 0.25, 0.25, 0.8386]], "relaxed_in": "r²SCAN", "starting_structure": "a measured one from the Crystallography Open Database"}, "notes_on_the_results": {"notes": ["Band gap in LAK, by VASP, on the structure that r²SCAN gave: 5.23 eV, indirect, from Z to Γ. The least direct gap is 5.26 eV, at Γ.", "Band gap in r²SCAN itself, by our DFT code in the ground state: 5.29 eV, indirect, from Z to Γ."]}, "run_times": {"this_calculation": ["VASP, LAK ground state and band-edge search (18 atoms, 45 k-points): 4.3 min on 16 vCPUs (AMD EPYC)."]}}